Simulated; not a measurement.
{"formula": "MgCoGa", "space_group": "Imma", "property": "orbital make-up of the electronic states", "method": {"name": "r²SCAN, with Löwdin's projections of the states", "program": "our DFT code", "known_error": "In our tests on 61 crystals, our DFT code and VASP agreed within 0.05 eV on a centre and 1 point on a share nine times in ten, but another choice of orbitals often changes a share by 10 to 60% of itself, and typically moves a centre by 0.1 eV, or by 0.3 for an early metal's d and 0.7 for a metal's p."}, "notes": ["Our DFT code projects the states on free atoms' orbitals, made orthogonal by Löwdin's method, and our own script averages over energy, so counts and shares are approximate.", "A shell's centre is the mean energy of the middle 80% of its filled states, over all its element's atoms, and its marks are the means around their 10% and 90% points. Its count includes its share of the bonds, so a formally empty shell has one too.", "Energies are from the Fermi level, and states are counted down to −12 eV, or −17 for Ga 4s and Ga 4p. A shell may have gaps between its marks, so its centre is a mean and needn't be a level. Weight in a distant band can pull a mark far out, and the centre too.", "Densities of states are of both spins, and are converged to about 5%, except beside narrow peaks and in dips. Those at the Fermi level are averaged over about 0.1 eV, so beside a steep edge they take in its tail.", "The rest of the states lies in shells that aren't named, such as most elements' outer s, or in no orbital, as between the atoms. Most metals' empty p shells aren't projected on, so their neighbours' counts and shares take in part of that weight.", "The remaining notes are on the crystal's structure and ground state.", "r²SCAN can give a metal moments that are too large, or that the real one lacks, and can choose the wrong order."], "values": {"filled_shells": {"Co 3d": {"electrons_per_atom": 7.9, "centre_eV": -2.36, "lower_mark_eV": -4.0, "upper_mark_eV": -0.9}, "Ga 4s": {"electrons_per_atom": 1.3, "centre_eV": -7.39, "lower_mark_eV": -10.1, "upper_mark_eV": -2.9}, "Ga 4p": {"electrons_per_atom": 3.0, "centre_eV": -3.8, "lower_mark_eV": -7.6, "upper_mark_eV": -1.0}}, "states_at_the_fermi_level_per_eV_per_atom": 0.38, "mean_states_per_eV_per_atom_in_ranges_from_the_fermi_level": {"−1.5 to 0 eV": 0.62, "−0.3 to 0 eV": 0.31, "0 to 0.3 eV": 0.48, "0 to 1.5 eV": 0.49}, "shares_at_the_fermi_level_percent": {"Co 3d": 61, "Ga 4p": 23, "Ga 4s": 3, "the rest": 13}, "states_at_the_fermi_level_per_eV_per_atom_of_its_element": {"Co 3d": 0.69, "Ga 4s": 0.032, "Ga 4p": 0.26}}, "structure": {"cell": {"a": 4.958, "b": 5.108, "c": 6.933}, "sites": [["Mg", "4e", 0, 0.25, 0.6158], ["Co", "4c", 0.25, 0.25, 0.25], ["Ga", "4a", 0, 0, 0]], "relaxed_in": "r²SCAN", "starting_structure": "a calculated one from the Open Quantum Materials Database"}, "ground_state": {"method": "r²SCAN", "program": "our DFT code", "energy_above_hull_meV_per_atom": 0, "magnetic_order": "ferromagnetic"}, "notes_on_the_results": {"notes": ["Within 1.5 eV of the Fermi level the density of states, per eV and atom and averaged over about 0.1 eV, is highest (0.99) at −0.90 eV. Within 1.5 eV of the Fermi level it is lowest (0.27) at −0.35 eV."]}, "run_times": {"this_property": ["Our DFT code, r²SCAN single point with density of states, 2 runs (6 atoms, 18×18×18 k-mesh for the density of states, spin-polarised): 55 s (10×10×10 k-mesh) and 1.7 min (15×15×15 k-mesh) on 16 vCPUs (AMD EPYC)."]}}